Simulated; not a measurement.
{"formula": "Ba2PdO4", "space_group": "I4/mmm", "property": "magnetic ground state among collinear orders", "method": {"name": "r²SCAN", "program": "dft", "known_error": "On oxides and halides that come out as metals without a U in our tests, it told rightly whether a magnet has a net moment or is an antiferromagnet in 25 of 44, and gave moments to 32 of 38 that have no magnetic order. Its competing phases and elements may have used any of our builds. Put on one zero, their energies agreed within 0.13 meV per atom in nine of ten, but about one magnetic run in fifty ended in another state."}, "notes": ["The moments are spins alone, and a site's is that within a sphere whose radius is about 0.4 of its atom's shortest bond.", "Without a U, r²SCAN can turn an insulating oxide or halide with moments into a metal.", "r²SCAN can give a metal moments that are too large, or that the real one lacks, and can choose the wrong order."], "caution": "Some of these results are doubtful; see the notes after them.", "values": {"magnetic_order": "ferromagnetic", "kind_of_order_is_decided_in_this_method": false, "net_moment_μB_per_formula_unit": 0.16, "magnetisation_T": 0.017, "site_moments_μB": {"Pd": 0.09}, "spin_polarisation_at_fermi_level_percent": -5, "list_of_orders": [{"order": "spins opposed in half of the Pd–Pd pairs at 7.18 Å", "energy_meV_per_magnetic_atom": 0.0}, {"order": "spins opposed in all of the Pd–Pd pairs at 7.18 Å", "energy_meV_per_magnetic_atom": 0.0}, {"order": "parallel spins", "energy_meV_per_magnetic_atom": 0}, {"order": "no moments", "energy_meV_per_magnetic_atom": 3.3}]}, "structure": {"cell": {"a": 4.07, "c": 13.164}, "sites": [["Ba", "4e", 0, 0, 0.3573], ["Pd", "2a", 0, 0, 0], ["O", "4c", 0, 0.5, 0], ["O", "4e", 0, 0, 0.1544]], "relaxed_in": "r²SCAN", "starting_structure": "a calculated one from the Alexandria database"}, "ground_state": {"method": "r²SCAN", "program": "dft", "energy_above_hull_meV_per_atom": 46}, "notes_on_the_results": {"notes": ["By their coarse meshes of k-points, the list's energies can be several meV off.", "The polarisation is averaged over about 0.1 eV, and is negative since it favours the minority spin.", "The magnetic order is undecided, since the lowest states are too close to rank with confidence. The values are for one of them. The pairs that O bridges at over 140° are Pd–O–Pd at 4.07 Å (180°).", "No state is clearly lower than this one, of those found from six collinear starts. The list's distances and energies, per Pd, are from rougher runs with fewer k-points, on the structure relaxed from parallel spins. With the full k-points, and relaxed only where that promised a gain, the best other state lies 0.1 meV per Pd lower. That is so slight that parallel spins are shown by convention."]}}